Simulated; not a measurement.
{"formula": "Mg14GaSb", "space_group": "Amm2", "property": "relaxed structure and formation energy", "method": {"name": "r²SCAN", "program": "dft", "known_error": "On alloys and other crystals with few anions or none in our tests, it missed measured formation enthalpies by 0.05 eV per atom and volumes by 1.5% on average. Its competing phases and elements may have used any of our builds. Put on one zero, their energies agreed within 0.13 meV per atom in nine of ten, but about one magnetic run in fifty ended in another state."}, "notes": ["A learned potential took the relaxation's first steps, and DFT finished it. No distortion of lower symmetry was looked for, except any that an order of spins or orbitals brings, so the crystal may be unstable against one.", "The values with spin–orbit coupling rest on a further run, with no atom moved. All the others leave it out.", "The hull is built from a list of measured and predicted phases of these elements, in the same method. Most of those were relaxed by a learned potential and then loosely by DFT, which in a few left the potential's cell as it was.", "The states at the Fermi level are averaged over about 0.1 eV.", "A label such as Mg1 counts that element's sites, in the structure's order.", "The formation energy is relative to hcp Mg, α-Ga and rhombohedral Sb.", "The relaxed crystal is itself among the listed phases, one from the Materials Project."], "values": {"formation_energy_eV_per_atom": -0.031, "energy_above_hull_meV_per_atom": 81, "cohesive_energy_eV_per_atom": 1.86, "band_gap_eV": 0.0, "states_at_fermi_level_per_eV_per_atom": 0.33, "unenhanced_sommerfeld_coefficient_mJ_per_K2_per_mol_of_atoms": 0.78, "density_g_per_cm3": 2.48, "volume_Å3_per_atom": 22.23, "magnetic_order": "none", "formation_energy_with_spin_orbit_eV_per_atom": -0.031, "band_gap_with_spin_orbit_eV": 0.0, "states_at_fermi_level_with_spin_orbit_per_eV_per_atom": 0.33, "dimensions_of_bonding": 3, "is_polar": true, "nearest_neighbours_Å": {"Mg–Ga": 3.1, "Mg–Mg": 3.11, "Mg–Sb": 3.12}, "neighbours": {"Mg1, Mg2 and Mg5": "12 Mg at 3.13 to 3.20 Å [anticuboctahedron]", "Mg3": "11 Mg at 3.13 to 3.18 Å and 1 Sb at 3.16 Å [anticuboctahedron]", "Mg4": "1 Ga at 3.10 Å and 11 Mg at 3.12 to 3.18 Å [anticuboctahedron]", "Mg6": "2 Ga at 3.11 and 3.21 Å, 8 Mg at 3.11 to 3.19 Å and 2 Sb at 3.12 and 3.19 Å [anticuboctahedron]", "Mg7": "1 Ga at 3.10 Å, 10 Mg at 3.11 to 3.24 Å and 1 Sb at 3.12 Å [anticuboctahedron]", "Ga": "10 Mg (6 at 3.10, 2 at 3.11 and 2 at 3.21 Å) and 2 Sb at 3.18 Å [anticuboctahedron]", "Sb": "10 Mg (6 at 3.12, 2 at 3.16 and 2 at 3.19 Å) and 2 Ga at 3.18 Å [anticuboctahedron]"}, "lowest_mixture_of_other_formulas": [{"formula": "Mg", "share_of_atoms": 0.625}, {"formula": "Mg5Ga2", "space_group": "Ibam", "share_of_atoms": 0.219, "formation_energy_eV_per_atom": -0.142, "structure_is_from": "the Materials Project"}, {"formula": "Mg3Sb2", "space_group": "Ia-3", "share_of_atoms": 0.156, "formation_energy_eV_per_atom": -0.517, "structure_is_from": "the Materials Project"}], "energy_above_that_mixture_meV_per_atom": 81}, "structure": {"cell": {"a": 10.247, "b": 6.369, "c": 10.901}, "sites": [["Mg", "2a", 0, 0, -0.0005], ["Mg", "2a", 0, 0, 0.5], ["Mg", "4c", 0.2476, 0, 0.1695], ["Mg", "4c", 0.2523, 0, 0.6679], ["Mg", "4d", 0, 0.2497, 0.7515], ["Mg", "4e", 0.5, 0.2499, 0.7494], ["Mg", "8f", 0.2553, 0.246, 0.4188], ["Ga", "2b", 0.5, 0, 0.5047], ["Sb", "2b", 0.5, 0, 0.0035]], "relaxed_in": "r²SCAN", "before_relaxation": {"source": "a calculated one from the Alexandria database", "space_group": "Amm2", "cell": {"a": 10.251, "b": 6.398, "c": 11.037}, "sites": [["Mg", "2a", 0, 0, 0], ["Mg", "2a", 0, 0, 0.5003], ["Mg", "4c", 0.2493, 0, 0.1687], ["Mg", "4c", 0.2534, 0, 0.6668], ["Mg", "4d", 0, 0.2496, 0.7516], ["Mg", "4e", 0.5, 0.2495, 0.7501], ["Mg", "8f", 0.2545, 0.2458, 0.4175], ["Ga", "2b", 0.5, 0, 0.5046], ["Sb", "2b", 0.5, 0, 0.003]]}}, "notes_on_the_results": {"notes": ["Another structure of this formula, one from the Materials Project in space group P-6m2, lies 14 meV per atom below the crystal. That structure has a formation energy of −0.045 eV per atom and 22.0 Å³ per atom, and is listed with 16 atoms in its primitive cell. On its own mesh of k-points, that structure's gap is zero in r²SCAN.", "The Mg₃Sb₂ in the mixture lies 21 meV per atom below its usual form, which is in space group P-3m1 (COD 1539534).", "No moments survive from a start with parallel spins."]}, "run_times": {"relaxation_and_ground_state": ["The learned potential PET-MAD, first guess at the structure, which DFT may not use (16 atoms): 13 s on 4 vCPUs (AMD EPYC).", "r²SCAN single point, 2 runs (16 atoms): 24 s (108 k-points, light settings) and 43 s (32 k-points, spin-polarised) on 4 vCPUs (AMD EPYC).", "r²SCAN single point (16 atoms, 108 k-points, spin-polarised, light settings): 14 s on 16 vCPUs (AMD EPYC).", "r²SCAN relaxation, 3 runs (16 atoms): from 17 s (108 k-points, 6 steps) to 37 s (576 k-points, 4 steps) on 16 vCPUs (AMD EPYC), summing to 72 s.", "r²SCAN single point with band energies (16 atoms, 144 k-points, bands at 126 k-points): 24 s on 16 vCPUs (AMD EPYC).", "r²SCAN single point with density of states (16 atoms, 75 k-points, 600-point k-mesh for the density of states): 17 s on 16 vCPUs (AMD EPYC).", "r²SCAN+SOC single point with density of states (16 atoms, 75 k-points, 600-point k-mesh for the density of states): 55 s on 16 vCPUs (AMD EPYC).", "Together these used 54 vCPU-minutes."]}}